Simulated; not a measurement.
{"formula": "Li2DyNpO6", "space_group": "R-3", "property": "refractive index and optical absorption", "method": {"name": "r²SCAN by independent particles, moved to HSE06's gap, without excitons, local fields, phonons or spin–orbit coupling", "program": "our DFT code", "known_error": "We have no test with 4f electrons held in the core, and in our tests on 54 other crystals with direct gaps over 1.2 eV, it missed the refractive index measured below the gap by 3% on average."}, "notes": ["The onsets share the error of HSE06's gap. In our three tests on gaps that end in an empty f level, HSE06 without spin–orbit coupling lay 0 to 1.1 eV above the measured optical gap.", "Coordinates of k are in the reciprocal axes of the conventional cell.", "The remaining notes are on the crystal's structure and ground state.", "Dy is calculated as trivalent, with its 4f electrons held in the core, so their moment and levels are left out. Its PAW file is pslibrary's, regenerated with an added f projector that was set by agreement with VASP.", "Where empty 5f levels set the gap, that in r²SCAN can be far narrower than a hybrid functional's, and we haven't tested it against measurement.", "With spin–orbit coupling a gap in r²SCAN is usually too narrow, so it needn't be nearer the real one than the gap without.", "The ground state's values with spin–orbit coupling are our DFT code's without it, plus the changes that VASP finds in r²SCAN, since our DFT code can't add it with our PAW files that hold 4f electrons in the core."], "caution": "Some of these results are doubtful; see the notes after them.", "structure": {"cell": {"a": 5.308, "c": 15.355}, "sites": [["Li", "6c", 0, 0, 0.2038], ["Dy", "3a", 0, 0, 0], ["Np", "3b", 0, 0, 0.5], ["O", "18f", 0.0082, 0.3613, 0.2391]], "relaxed_in": "r²SCAN", "starting_structure": "a calculated one from the Alexandria database"}, "values": {"refractive_index_at_long_wavelengths": 2.08, "electronic_permittivity": 4.33, "refractive_index_at_589_nm": 2.16, "refractive_index_at_589_nm_by_polarisation": {"across c": 2.17, "along c": 2.13}, "birefringence_at_long_wavelengths": 0.03, "birefringence_at_589_nm": 0.041, "abbe_number": 17, "onset_of_direct_absorption_at_1_per_μm_eV": 3.16, "onset_above_band_gap_eV": 0.03, "onset_of_direct_absorption_at_10_per_μm_eV": 4.14, "direct_absorption_at_589_nm_per_μm": 0, "efficiency_of_an_ideal_solar_cell_0.5_μm_thick_by_direct_absorption_percent": 2.6}, "ground_state": {"method": "r²SCAN", "program": "our DFT code", "energy_above_hull_meV_per_atom": 65, "magnetic_order_without_4f_moments": "none"}, "notes_on_the_results": {"notes": ["Every transition is moved up by 1.73 eV, which makes the least direct gap 3.15 eV, as in HSE06. That is also its band gap, to within 0.02 eV.", "The transition across r²SCAN's least direct gap, at the zone-boundary point k = (0, 0.5, 1), is forbidden or nearly so: its Kane energy 2|p|²/m is under 0.01 eV. No transition at that point up to 3.0 eV higher has a mean Kane energy of 1 eV.", "The polarisations' onsets lie close together: their spread, from where one reaches 1 per μm to where all do, is 0.04 eV.", "Up to 10 eV, the mean ε₂, smoothed by 0.1 eV, has 5 peaks, of which the lowest in energy and the most prominent are 0.35 at 3.3 eV, 6.0 at 4.7 eV, 6.7 at 7.5 eV and 4.6 at 9.3 eV.", "Sunlight (AM1.5G) offers 1.2 mA/cm² above the band gap of 3.14 eV, of which a film 500 nm thick on a mirror, with no reflection at its front, absorbs 1.0. With only the radiative loss of a perfect absorber with that gap, a film's efficiency would be 2.6%. That is as uncertain as the absorption near the edge.", "The shift exceeds the gap that it corrects, so the strength of the absorption near the edge is uncertain. With an empty 5f shell, the real absorption can begin far under HSE06's gap. UO₃'s begins about 1 eV under it (Wei et al., Chem. Sci. 16, 6744, 2025), and uranyl salts absorb from 2.5 eV (Skrodzki et al., Sci. Rep. 8, 11629, 2018), though our HSE06 gives UO₂F₂ a gap of 5.0 eV. If p, d or f levels of Np form a band edge, spin–orbit coupling mixes them, which can brighten a weak or forbidden transition, though not one that parity forbids. The 4f electrons of Dy are held in the core, so every transition from or to them is missing, and the real crystal can absorb light below these onsets. r²SCAN misplaces the f levels of Np, so the transitions from or to them are unreliable.", "Spin–orbit coupling, which is left out, narrows the least direct gap by an estimated 0.32 eV, and may move the onsets by as much. A solar cell's efficiency could be far from this one.", "The remaining notes are on the crystal's structure and ground state.", "The ground state's band edges weren't searched for again with spin–orbit coupling, so its gap with that may be too wide."]}, "run_times": {"this_property": ["Our DFT code, HSE06 single point with band energies (10 atoms, 5×5×5 k-mesh, bands at 6 k-points): 3.8 min on 16 vCPUs (Intel Xeon).", "Our DFT code, r²SCAN single point with independent-particle optics, 2 runs (10 atoms, 162 k-points): 17 s (1 k-point for the optics, 31 empty bands) and 12 min (46 empty bands, k·p interpolation between the k-points) on 4 vCPUs (Intel Xeon).", "Together these used 1.9 vCPU-hours."]}}